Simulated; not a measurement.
{"formula": "TlPdH2Cl8", "space_group": "P-1", "property": "magnetic ground state among collinear orders", "method": {"name": "r²SCAN+rVV10", "program": "dft", "known_error": "On insulators without a U in our tests, it told rightly whether a magnet has a net moment or is an antiferromagnet in 124 of 135, missed measured ordered moments by 0.4 μB on average, and gave an order to 9 of 22 that really have none. Its competing phases and elements may have used any of our builds. Put on one zero, their energies agreed within 0.13 meV per atom in nine of ten, but about one magnetic run in fifty ended in another state."}, "notes": ["The moments are spins alone, and a site's is that within a sphere whose radius is about 0.4 of its atom's shortest bond.", "A label such as Cl1 counts that element's sites, in the structure's order.", "The values with spin–orbit coupling rest on a further run, with no atom moved and the spins started along c. All the others leave it out.", "Without a U, the gap in r²SCAN+rVV10 of a compound with moments on an open d shell can be several times too narrow."], "caution": "Some of these results are doubtful; see the notes after them.", "values": {"magnetic_order": "antiferromagnetic", "kind_of_order_is_decided_in_this_method": true, "net_moment_μB_per_formula_unit": 0.0, "site_moments_μB": {"Pd": [0.55, -0.55], "Cl1": [0.14, -0.14], "Cl3": [0.03, -0.03]}, "with_spin_orbit": {"sizes_of_spin_moments_μB": {"Pd": 0.54}}, "without_it_on_the_same_k_points": {"sizes_of_spin_moments_μB": {"Pd": 0.55}}, "list_of_orders": [{"order": "the ground state's order (spins opposed in none of the Pd–Pd pairs at 5.97 Å, none at 6.37 Å and all at 7.26 Å)", "energy_meV_per_magnetic_atom": -4.0}, {"order": "spins opposed in none of the Pd–Pd pairs at 5.97 Å, all at 6.37 Å and all at 7.26 Å", "energy_meV_per_magnetic_atom": -4.0}, {"order": "spins opposed in all of the Pd–Pd pairs at 5.97 Å, none at 6.37 Å and all at 7.26 Å", "energy_meV_per_magnetic_atom": -4.0}, {"order": "spins opposed in all of the Pd–Pd pairs at 5.97 Å, all at 6.37 Å and all at 7.26 Å", "energy_meV_per_magnetic_atom": -4.0}, {"order": "parallel spins", "energy_meV_per_magnetic_atom": 0}]}, "structure": {"cell": {"a": 5.972, "b": 6.365, "c": 7.259, "alpha": 93.87, "beta": 90.64, "gamma": 92.17}, "sites": [["Tl", "1a", 0, 0, 0], ["Pd", "1b", 0, 0, 0.5], ["H", "2i", 0.2515, 0.6792, 0.2169], ["Cl", "2i", 0.2309, 0.1848, 0.2569], ["Cl", "2i", 0.2275, 0.7109, 0.4678], ["Cl", "2i", 0.2401, 0.1505, 0.7367], ["Cl", "2i", 0.2678, 0.6631, 0.0249]], "relaxed_in": "r²SCAN+rVV10", "starting_structure": "a calculated one from the Alexandria database"}, "ground_state": {"method": "r²SCAN+rVV10", "program": "dft", "energy_above_hull_meV_per_atom": 34}, "notes_on_the_results": {"notes": ["By their coarse meshes of k-points, the list's energies can be several meV off.", "Spins are parallel out to 6.37 Å, and opposed in all of the Pd–Pd pairs at 7.26 Å and in none at 8.56 Å. The spins form alternating (001) layers, 7.2 Å apart.", "This is the lowest state found from nine collinear starts. The list's distances and energies, per Pd, are from rougher runs with fewer k-points, on the structure relaxed from parallel spins. With the two compared states relaxed and with the full k-points, this state lies 4.0 meV per Pd below parallel spins. The list leaves out further states, from 0.0 up."]}}